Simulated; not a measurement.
{"property": "XPS core-level shifts at a defect", "host": "4H-SiC", "formula": "SiC", "space_group": "P6_3mc", "defect": "F on a site of C next to a vacancy of C", "symbol": "F_C–v_C(+1)", "charge": 1, "series": ["Core-level shifts of F in 4H-SiC", "Core-level shifts of the host's atoms around a guest on a site of C next to a vacancy of C in 4H-SiC"], "method": "Every value is calculated by DFT, and not measured, in the plane-wave PAW program VASP 6.6.1. The cell has 160 sites, on a lattice from r²SCAN in our DFT code, with one mean-value k-point, a cutoff of 410 eV and the PAW files C, F and Si_GW. The start is the lowest state of this charge in an earlier search of many sites, shapes and spins, in r²SCAN and HSE06. Its relaxation is in the meta-GGA r²SCAN, as a closed shell. That state's bonds, charges and core levels are used to choose at most three atoms, within 5.5 Å of the defect. On that structure, r²SCAN, the screened hybrid HSE06 and the GGA PBEsol give each one's binding energy as the difference of two total energies (ΔSCF), without and with a whole core hole. Its electron leaves the cell, the valence electrons relax, and the atoms and the other core electrons are held. The hole has no spin, and there is no spin–orbit coupling. Such an energy holds a constant of the PAW file, so only its shift is given, from a reference in the same supercell. Our own code aligns each cell with the perfect one by its far atoms' core levels, and takes out the potential of a charged defect's images, as Kumagai and Oba's point charges (Phys. Rev. B 89, 195205) in the crystal's calculated static permittivity. Bader charges are from critic2, with the smooth valence density summed in the whole density's basins, so they can differ from all-electron ones. The warm-ups start from neutral atoms' density, which in a charged cell draws a harmless warning from VASP's mixer (BRMIX).", "definitions": "A positive shift is to a higher binding energy. It's that between two peaks of one sample, with one Fermi level, in the limit of few defects. A defect that moves the Fermi level also moves all the peaks together, which isn't counted. A charged defect's own potential is counted, with no screening by free carriers or by a nearby defect of the other sign. The initial-state part is from the Kohn–Sham core level in the ground state, and the screening part is the rest, which is negative where the electrons screen the hole better than at the reference. The final state is the one that an SCF with a closed shell reached, and there are no satellites, widths or intensities. Few atoms lie beside a dilute defect, so a shift doesn't show that its peak could be seen. A small v is a vacancy.", "lab_check": "This method missed its lab check, whose mark was a mean miss of 25%. On 36 shifts of a host's atom with one or two known bonds changed, r²SCAN's mean miss was 0.63 eV, or 56% of the measured shifts' mean size (59% in HSE06 and 52% in PBEsol). Of the 34 that were measured at 0.3 eV or more, it gave 33 the right sign and 1 almost no shift, but it gave the smaller shift of Si–H in silicon the wrong sign. All are lines of O, C, Si, Ge or As, so no metal's line was checked, and none was measured at a lone defect in a bulk crystal. They are of the same bond at a surface, at an interface or in a film, where its strain, screening and charge differ. Our shift was too large in 13 of the 14 where our defect was charged (mostly O–H), and too small in 15 of the 22 where it was neutral. On 6 shifts between two forms of a guest, mostly in heavily doped or implanted samples, r²SCAN's mean miss was 2.55 eV (89%), with every sign right. Most of that miss is from two shifts in SiO₂ between forms of opposite charge, which it made about 2.5 times too large.", "known_error": "In our tests in r²SCAN, a cell about twice as large moved 35 shifts at 16 charged defects by a mean 0.02 eV (1.5% of their mean size) and at most 0.08, and 12 shifts at 6 neutral ones by a mean 0.04 eV (6%) and at most 0.15, at a deep defect in silicon. A cutoff of 600 eV with harder PAW files for the light elements moved 20 shifts by a mean 0.01 eV (0.7%). Like atoms' core levels in the perfect cells differ by up to 0.04 eV, and mostly by under 0.01, so a shift of under 0.1 eV means little. Searching 61 defects again, with three times the random moves, found a lower state at 7 of their 183 stable charges (4%).", "notes": ["In our tests on a few gas molecules, the frozen core of this PAW file for Si made Si 2p shifts about 10% larger than all-electron ΔSCF's in PySCF with bonds to F or Cl, and about 20% with bonds to O."], "lines": [{"line": "F 1s", "atom": "F1", "which": "the defect's own F", "neighbours_in_r²SCAN": "1 Si at 1.64 Å", "Bader_charge_in_r²SCAN_e": -0.96, "against": "the line of F_C(+1) in the same crystal", "note": "With the hole the far atoms feel only part of the charge that they do of a hole in the perfect crystal (64% in PBEsol). So some charge may have fallen towards that hole, or another final state may lie close by, and this shift is less sure.", "shift_eV": {"r²SCAN": -0.85, "HSE06": -0.82, "PBEsol": -0.8}, "agreement_between_methods": "The three methods agree on the sign. They span 0.05 eV, or 6% of their mean size.", "parts_in_r²SCAN_eV": {"initial_state": -0.87, "screening": 0.02}, "alignment_and_images_included_in_r²SCAN_eV": -0.06, "reference_sites_in_r²SCAN": [{"neighbours": "2 Si at 1.79 to 1.80 Å", "Bader_charge_e": -0.99}]}, {"line": "Si 2p", "atom": "Si2", "which": "the Si whose bonds the defect changes most, or one of several such, which is on or near a site of its own, 1.6 Å from the nearest part of the defect", "neighbours_in_r²SCAN": "1 F at 1.64 Å, 2 C at 1.83 Å and 1 Si at 2.43 Å", "Bader_charge_in_r²SCAN_e": 1.97, "against": "the line of Si on the same kind of site in the perfect crystal", "shift_eV": {"r²SCAN": 0.59, "HSE06": 0.62, "PBEsol": 0.56}, "shift_from_the_mean_line_of_all_its_sites_eV": {"r²SCAN": 0.61, "HSE06": 0.64, "PBEsol": 0.58}, "agreement_between_methods": "The three methods agree on the sign. They span 0.06 eV, or 10% of their mean size.", "parts_in_r²SCAN_eV": {"initial_state": 0.71, "screening": -0.12}, "alignment_and_images_included_in_r²SCAN_eV": 0.27, "reference_sites_in_r²SCAN": [{"share": 0.5, "neighbours": "4 C at 1.88 to 1.89 Å", "Bader_charge_e": 2.74, "shift_from_the_mean_eV": -0.02}, {"is_this_atom's": true, "share": 0.5, "neighbours": "4 C at 1.89 to 1.90 Å", "Bader_charge_e": 2.73, "shift_from_the_mean_eV": 0.02}]}, {"line": "C 1s", "atom": "C13", "which": "of the C at and around the defect, the one with the largest initial-state shift, which is on or near a site of its own, 2.9 Å from the nearest part of the defect", "neighbours_in_r²SCAN": "4 Si at 1.89 to 1.96 Å", "Bader_charge_in_r²SCAN_e": -2.65, "against": "the line of C on the same kind of site in the perfect crystal", "shift_eV": {"r²SCAN": 0.57, "HSE06": 0.59, "PBEsol": 0.55}, "shift_from_the_mean_line_of_all_its_sites_eV": {"r²SCAN": 0.59, "HSE06": 0.62, "PBEsol": 0.58}, "agreement_between_methods": "The three methods agree on the sign. They span 0.04 eV, or 7% of their mean size.", "parts_in_r²SCAN_eV": {"initial_state": 0.75, "screening": -0.18}, "alignment_and_images_included_in_r²SCAN_eV": 0.26, "reference_sites_in_r²SCAN": [{"share": 0.5, "neighbours": "4 Si at 1.88 to 1.90 Å", "Bader_charge_e": -2.73, "shift_from_the_mean_eV": -0.03}, {"is_this_atom's": true, "share": 0.5, "neighbours": "4 Si at 1.89 Å", "Bader_charge_e": -2.73, "shift_from_the_mean_eV": 0.03}]}], "structure_in_r²SCAN": {"shape": "One F lies between the sites, with 1 Si at 1.64 Å. A 4-fold site of C is empty, 1.80 Å from the F. A 4-fold site of C is empty, 1.29 Å from the F. The two empty sites are 3.09 Å apart. Of the host's other atoms, these have drawn together: Si–Si from 3.08 to 2.43 Å. The empty site of C is of kind 2 of 2, which has 4 Si at 1.89 Å in the perfect crystal. The empty site of C is of kind 1 of 2, which has 4 Si at 1.88 to 1.90 Å in the perfect crystal.", "largest_force_eV_per_Å": 0.03, "triplet_above_the_closed_shell_at_this_structure_and_k_point_eV": 1.81, "nearest_and_most_shifted_atoms": {"columns": "atom, x, y and z (Å from the defect's middle), Bader charge (e), and initial-state shift (eV; C 1s, F 1s and Si 2p) from its own site in the perfect crystal, or for one of the defect's own atoms from its reference", "rows": ["F1 0.113 -0.069 0.117 -0.96 -0.87", "Si2 0.696 -0.400 -1.377 +1.97 +0.71", "Si3 -1.011 2.187 -0.649 +2.02 +0.55", "Si4 -2.404 -0.218 -0.649 +2.02 +0.53", "Si5 0.773 -2.137 1.907 +2.08 +0.65", "Si6 2.247 0.401 1.907 +2.08 +0.66", "Si7 -0.655 0.379 -3.239 +2.17 +0.39", "Si8 -0.973 0.564 1.944 +2.48 +1.17", "C9 0.735 -2.230 -1.424 -2.76 +0.27", "C10 2.307 0.473 -1.419 -2.76 +0.27", "C11 -2.388 -0.383 1.239 -2.70 +0.62", "C12 -0.860 2.261 1.239 -2.70 +0.65", "C13 0.627 3.031 -1.322 -2.65 +0.75", "C14 -2.321 -2.054 -1.325 -2.65 +0.74", "C15 -2.285 1.319 -3.765 -2.66 +0.65", "C16 -0.784 -2.982 1.195 -2.67 +0.68", "C17 2.199 2.171 1.196 -2.67 +0.70"]}, "references": {"F_C(+1)": "One F lies 0.86 Å from a 4-fold site of C, with 2 Si at 1.79 to 1.80 Å. The site of C that holds F is of kind 2 of 2, which has 4 Si at 1.89 Å in the perfect crystal."}, "primitive_cell_Å": ["3.0779 0.0000 0.0000", "-1.5390 2.6655 0.0000", "0.0000 0.0000 10.0772"], "supercell_matrix": [[0, 4, 0], [2, -1, -1], [-5, -2, 0]], "nearest_image_Å": 12.3}, "run_times": ["r²SCAN relaxation in VASP, with core levels and a triplet's single point, 2 runs (159 to 160 atoms): 505 to 634 s each on 16 vCPUs (AMD EPYC).", "r²SCAN relaxation of the perfect cell in VASP, with core levels and Bader charges (160 atoms): 369 s on 16 vCPUs (AMD EPYC).", "r²SCAN single point in VASP, and its Bader charges in critic2, 3 runs (159 to 160 atoms): 179 to 243 s each on 16 vCPUs (AMD EPYC).", "r²SCAN single points without a core hole and with each, in VASP, from a semilocal warm-up, 4 runs (159 to 160 atoms): 379 to 1,611 s each on 16 vCPUs (AMD EPYC).", "HSE06 single point without a core hole, in VASP, from a semilocal warm-up, 3 runs (159 to 160 atoms): 336 to 651 s each on 16 vCPUs (AMD EPYC, Intel Xeon).", "HSE06 single point with a core hole, in VASP, from a semilocal warm-up, 8 runs (159 to 160 atoms): 351 to 755 s each on 16 vCPUs (AMD EPYC, Intel Xeon).", "PBEsol single points without a core hole and with each, in VASP, from a semilocal warm-up, 4 runs (159 to 160 atoms): 191 to 359 s each on 16 vCPUs (AMD EPYC).", "PBEsol single point without a core hole, in VASP, from a semilocal warm-up (160 atoms): 72 s on 16 vCPUs (AMD EPYC)."]}